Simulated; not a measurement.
{"formula": "Zr2CrIn", "space_group": "P4/mmm", "property": "Bader charges", "method": {"name": "r²SCAN, with Bader's analysis of the density", "program": "our DFT code", "known_error": "In our tests on over 100 crystals, our DFT code's and VASP's mean charges of an element differed by 0.01 e in the median, and by about 0.3 e at most, in perchlorates, where our DFT code's match a calculation with all the electrons."}, "notes": ["A Bader charge is not an oxidation state: in a salt it's usually smaller, and in an alloy it also counts how the atoms share the space.", "Our own script averages the atoms' charges, and gives any maximum of the density on a bond between two like atoms of a non-metal or metalloid to those atoms.", "Electrons between the atoms, as in an electride, count as an atom's unless the density has a maximum there.", "The remaining notes are on the crystal's structure and ground state.", "r²SCAN puts the magnetic metals Cr, Fe and Co too low in energy beside many of their compounds, so one that has been made can seem unstable, most of all where that element is among its competing phases.", "r²SCAN can give a metal moments that are too large, or that the real one lacks, and can choose the wrong order."], "values": {"mean_charges_e": {"Zr": 0.94, "Cr": -0.89, "In": -0.99}, "mean_basin_volumes_Å3": {"Zr": 17.2, "Cr": 19.1, "In": 26.0}}, "structure": {"cell": {"a": 3.356, "c": 7.049}, "sites": [["Zr", "2g", 0, 0, 0.2197], ["Cr", "1c", 0.5, 0.5, 0], ["In", "1d", 0.5, 0.5, 0.5]], "relaxed_in": "r²SCAN", "starting_structure": "a calculated one from the Alexandria database"}, "ground_state": {"method": "r²SCAN", "program": "our DFT code", "energy_above_hull_meV_per_atom": 185, "magnetic_order": "ferromagnetic"}, "run_times": {"this_property": ["Our DFT code, r²SCAN single point with Bader charges (4 atoms, 2,700 k-points, spin-polarised): 2.1 min on 4 vCPUs (Intel Xeon)."]}}